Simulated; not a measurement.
{"film": "amorphous In–Ga–Zn oxide (In:Ga:Zn = 1:1:2)", "defect": "one H in an oxygen vacancy", "method": "Plane-wave PAW DFT in VASP 6.6.1, with the potentials In_d, Ga_d_GW, Zn, O and H, at 450 eV, in a periodic amorphous cell of about 72 metal atoms, made self-consistent at the one k-point (¼, ¼, ¼). Each run begins with a rough one in PBEsol, which in a charged cell gives a BRMIX warning, as it starts from neutral atoms. Every run is a single point at a structure that r²SCAN relaxed in our DFT code, in a cell that a learned potential had quenched. A defect's structure is a minimum from a search about one site. It needn't be the lowest there, nor its charge the stable one. The cell has one defect for about 100 O, and a uniform background cancels any charge. Its O are matched to the perfect film's by the least movement, which also names any vacant site, and a distance from the defect is from the nearest of that site and its H. r²SCAN and LAK are meta-GGAs, and HSE06 is a screened hybrid. A quadrupole coupling, as NMR sees it, is C_Q = eQV_zz/h, where V_zz is the largest principal value in size of the electric field gradient at the nucleus, with the atoms at rest and no spin. η is that tensor's asymmetry, from 0 to 1, and near 1 the sign of C_Q means little. Q is 2.85783 for ²H, −25.58 for ¹⁷O, 772 for ¹¹⁵In, 107 for ⁷¹Ga and 122 for ⁶⁷Zn, in mb (Pyykkö, Mol. Phys. 116, 1328, 2018), the last good to 8%. The cores are frozen, so their polarisation is left out. The atoms described are any H, any hydroxyl's O, the nearest metal to any H on metal and, where electrons are trapped, the nearby metal or pair of metals whose spheres gain most s electrons in r²SCAN. Beside an H, those must also match the metals that hold the electrons in our DFT code. If that leaves no O or no metal, the most changed one is added, which is that within 4 Å whose 1s level the defect moves most, up or down. In, Ga and Zn count as bonded to O within 2.65, 2.35 and 2.5 Å, and to H within 2.45, 2.2 and 2.25, and H to O within 1.3.", "film's_making": "The film is modelled by 8 cubic, periodic and stoichiometric cells of 162 atoms, with no surface and no hydrogen of their own. A learned potential cooled each from a melt, at 30 K/ps from 1,900 to 700 K, at no pressure. Most compositions were cooled more slowly, but those like this one then tend to crystallise. r²SCAN relaxed the cells to zero pressure, though a cube keeps a shear stress of about 1 GPa, and aged them: it put a vacancy (neutral, and +2) or a proton at each O, or a hydride beside each metal atom, relaxed, undid that and relaxed again, and kept any form that was over 0.04 eV lower with no O–O or metal–metal bond. A wider search can still find lower ones. A sputtered or ALD film isn't made so, and its structure may differ.", "known_errors": "Against PySCF's r²SCAN with all electrons in 11 small molecules, the gradients at In, Ga and Zn were on average 10 to 12% too small with the usual potentials, and 2 to 4% with semicore ones, which free the next s and p shells. With either they were about 4% too small at O, and 3% too large at H. In four cells of amorphous InGaZnO₄, semicore potentials raised In's by 10%, Ga's by 9% and Zn's by 4%. No value here is corrected for that. In five defects' cells with the usual potentials, a cutoff of 600 eV or four k-points moved an element's in r²SCAN by under 1% on average. No larger cell was tried, and no second code has repeated a film.", "lab_check": "Against seven measured couplings of Zn, Ga and O in crystalline oxides and hydroxides, r²SCAN's median miss was 20%, which misses our bar of 15%, LAK's 20% and HSE06's 18%. r²SCAN's were 20 to 26% too small at three Ga, 43% at the one Zn, and up to 17% too large at three O. With semicore potentials, which we tried afterwards, its median miss was 18%. We found none at In or H, or in a film.", "series": "Quadrupole couplings: single H atoms in oxygen vacancies in amorphous In–Ga–Zn oxide (In:Ga:Zn = 1:1:2)", "cell": {"name": "cell 1, site 73", "atoms_with_no_defect": "In18 Ga18 Zn36 O90", "side_Å": 12.81, "film's_density_g/cm³": 5.67}, "charge": "+1", "hydrogen_is": "H on metal", "metals_about_the_vacant_site_in_the_perfect_film": "In2Zn2", "atoms_within_4_Å_of_the_defect_or_described_below,_by_their_numbers_in_this_cell,_xyz_in_Å": "the vacant site: 0.29 0.22 -0.07; H 161: 0.00 0.00 0.00; In 11: -0.78 -0.55 -1.43; Zn 65: 2.52 -0.01 0.94; O 81: -0.34 1.25 2.16; In 16: 0.31 2.69 0.76; O 142: 1.55 -1.68 1.37; Zn 56: -0.31 -2.04 1.85; O 133: 0.28 2.82 -1.38; O 159: 2.51 1.98 1.10; O 74: -2.03 -1.34 1.91; O 102: 0.44 -2.44 -1.98; O 156: 0.04 0.10 -3.26; Zn 52: -2.11 0.59 2.36; O 103: -2.25 1.11 -2.11; O 150: 3.50 -0.06 -0.77; O 97: -2.42 -1.80 -1.46; Zn 55: 0.66 1.97 -3.04; In 1: 1.54 -3.15 -0.24; Zn 36: -3.17 -1.68 0.37; Zn 41: -1.78 3.16 -1.63; O 83: -1.87 3.49 0.35; O 122: -0.51 -3.85 0.77", "nuclei": [{"nucleus": "²H of atom 161", "is": "an H on metal", "neighbours_(and_how_many_O_each_metal_has)": "In at 1.72 Å (4 O); nearest O at 2.52 and 2.66 Å", "C_Q_MHz": {"r²SCAN": 0.06, "LAK": 0.063, "HSE06": 0.06}, "η": {"r²SCAN": 0.07, "LAK": 0.07, "HSE06": 0.07}}, {"nucleus": "¹⁷O of atom 122", "is": "the most changed O within 4 Å", "neighbours_(and_how_many_O_each_metal_has)": "Ga at 1.87 Å (4 O), Zn at 2.12 Å (4 O), Zn at 2.12 Å (4 O), In at 2.39 Å (6 O)", "from_the_defect_Å": 3.96, "in_the_perfect_film": "Ga at 1.86 Å (4 O), Zn at 1.99 Å (4 O), In at 2.23 Å (6 O)", "moved_from_there_Å": 0.27, "in_the_perfect_film_in_r²SCAN": {"C_Q_MHz": 4.96, "η": 0.37}, "C_Q_MHz": {"r²SCAN": 3.35, "LAK": 3.15, "HSE06": 3.44}, "η": {"r²SCAN": 0.25, "LAK": 0.24, "HSE06": 0.26}}, {"nucleus": "¹¹⁵In of atom 11", "is": "the nearest metal to an H on metal", "neighbours": "O at 2.06, 2.10, 2.31 and 2.32 Å; H at 1.72 Å; nearest metal Zn at 3.08 Å", "from_the_defect_Å": 1.72, "in_the_perfect_film": "O at 2.04, 2.07, 2.09, 2.24 and 2.25 Å; nearest metal Zn at 2.98 Å", "moved_from_there_Å": 0.15, "in_the_perfect_film_in_r²SCAN": {"C_Q_MHz": -177, "η": 0.96}, "C_Q_MHz": {"r²SCAN": -376, "LAK": -369, "HSE06": -390}, "η": {"r²SCAN": 0.9, "LAK": 0.92, "HSE06": 0.92}}], "other_atoms_within_4_Å": {"columns": "the atom (and its neighbours), its distance from the defect in Å, C_Q in MHz in the perfect film in r²SCAN, the same here in r²SCAN, LAK and HSE06, and η here in r²SCAN", "rows": ["Zn 65 (4 O) 2.46 23.5 27.4 28.0 27.9 0.49", "O 81 (InZn2, was InZn3) 2.52 0.95 3.79 3.57 3.92 0.71", "In 16 (6 O, was 5 O) 2.60 212 -225 -225 -238 0.28", "O 142 (InZn3) 2.66 -1.46 2.65 2.50 2.76 0.41", "Zn 56 (4 O) 2.77 26.5 -32.2 -32.5 -33.9 0.63", "O 133 (InZn3) 2.91 -3.15 -4.05 -3.81 -4.25 0.16", "O 159 (In2Zn2, was InZn2) 3.06 4.36 4.83 4.53 5.09 0.19", "O 74 (Zn4) 3.09 2.10 -2.38 -2.34 -2.39 0.92", "O 102 (In2GaZn) 3.17 4.07 4.07 3.88 4.22 0.14", "O 156 (In2Zn2) 3.20 -1.23 -0.88 -0.78 -0.91 0.69", "Zn 52 (4 O) 3.22 -22.6 27.8 28.4 28.1 0.37", "O 103 (In2GaZn) 3.27 -2.29 -1.66 -1.53 -1.76 0.82", "O 150 (GaZn2) 3.29 4.63 4.74 4.27 4.98 0.63", "O 97 (InGaZn2) 3.35 4.41 4.28 4.04 4.44 0.63", "Zn 55 (4 O) 3.47 28.7 28.2 28.8 28.7 0.65", "In 1 (6 O) 3.52 -158 -185 -182 -194 0.97", "Zn 36 (4 O) 3.60 23.2 20.0 20.3 20.3 0.32", "Zn 41 (5 O) 3.92 -20.1 -15.8 -16.2 -16.2 0.80", "O 83 (InGaZn2, was InGaZn) 3.95 4.70 -2.76 -2.56 -2.93 0.30"]}, "run_times": ["r²SCAN ground state, with core levels and field gradients, in VASP, 2 runs (162 atoms): 581 to 607 s each on 16 vCPUs (AMD EPYC, Intel Xeon).", "LAK ground state, with core levels and field gradients, in VASP (162 atoms): 969 s on 16 vCPUs (AMD EPYC).", "HSE06 ground state, with core levels and field gradients, in VASP (162 atoms): 2,575 s on 16 vCPUs (AMD EPYC)."]}